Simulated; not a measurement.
{"formula": "LaCo4Ga6", "space_group": "P-6m2", "property": "electric field gradients and quadrupole couplings", "method": {"name": "r²SCAN", "program": "dft", "known_error": "These runs use the DFT code's usual PAW data, as the ground state did."}, "notes": ["The gradients are for atoms at rest. Vzz is the tensor's principal value of largest size. A coupling is the size of eQVzz/h, for the isotope's tabulated quadrupole moment Q (Stone, IAEA, INDC(NDS)-0833, 2021). A site's number counts its element's sites in the structure's order.", "The remaining notes are on the crystal's structure and ground state.", "r²SCAN puts the magnetic metals Cr, Fe and Co too low in energy beside many of their compounds, so one that has been made can seem unstable, most of all where that element is among its competing phases.", "r²SCAN can give a metal moments that are too large, or that the real one lacks, and can choose the wrong order."], "caution": "Some of these results are doubtful; see the notes after them.", "values": {"sites": {"La": {"Vzz_1e21_V_per_m2": -8.06, "asymmetry": 0.02, "isotope": "139La", "quadrupole_coupling_size_MHz": 40.2, "highest_NQR_line_MHz": 8.6}, "Co1": {"Vzz_1e21_V_per_m2": -1.59, "asymmetry": 0.2, "isotope": "59Co", "quadrupole_coupling_size_MHz": 16.1, "highest_NQR_line_MHz": 3.44}, "Co2": {"Vzz_1e21_V_per_m2": 3.71, "asymmetry": 0.72, "isotope": "59Co", "quadrupole_coupling_size_MHz": 37.6, "highest_NQR_line_MHz": 7.61}, "Ga1": {"Vzz_1e21_V_per_m2": 4.22, "asymmetry": 0.62, "Vzz_axis": "at right angles to c", "isotope": "69Ga", "quadrupole_coupling_size_MHz": 17.5, "highest_NQR_line_MHz": 9.28}, "Ga2": {"Vzz_1e21_V_per_m2": -3.25, "asymmetry": 0.56, "Vzz_axis": "at right angles to c", "isotope": "69Ga", "quadrupole_coupling_size_MHz": 13.4, "highest_NQR_line_MHz": 7.06}}}, "structure": {"cell": {"a": 6.929, "c": 4.038}, "sites": [["La", "1a", 0, 0, 0], ["Co", "1c", "1/3", "2/3", 0], ["Co", "3k", 0.7809, 0.2191, 0.5], ["Ga", "3j", 0.5309, 0.4691, 0], ["Ga", "3k", 0.2018, 0.7982, 0.5]], "relaxed_in": "r²SCAN", "starting_structure": "a calculated one from the Alexandria database"}, "ground_state": {"method": "r²SCAN", "program": "dft", "energy_above_hull_meV_per_atom": 146, "magnetic_order": "antiferromagnetic"}, "notes_on_the_results": {"notes": ["By Löwdin's projections in the DFT code, Ga1's p orbital along the axis of Vzz holds 0.74 electrons, and the two across it 0.77 each on average; Ga2's p orbital along the axis of Vzz holds 0.79 electrons, and the two across it 0.72 each on average. These counts move charge from anions to cations, so they compare only between sites with like neighbours, and to about 0.03 electron. In our tests an imbalance of under 0.2 electron followed the gradient poorly.", "At La, Co1 and Co2, a coarser mesh of k-points may change the gradient by up to a quarter, or by 0.04 × 10²¹ V/m² where it is small.", "The gradients are those of the magnetic state, whose order, uneven filling of the orbitals or slight distortion can give a site a gradient or an asymmetry that the structure's symmetry forbids. Where it makes a site's atoms differ, the largest is given. Vzz runs from +3.13 to +4.22 at Ga1, from −3.25 to −3.00 at Ga2 and from +3.50 to +3.71 at Co2. An NQR line leaves out the hyperfine field of that order, which would split it.", "The remaining notes are on the crystal's structure and ground state.", "In its magnetic order, a distortion strains the crystal by up to 0.5% and shifts atoms by up to 0.05 Å, which is averaged out in the structure that is given."]}, "run_times": {"this_property": ["r²SCAN single point with electric field gradients (22 atoms, 576 k-points, spin-polarised): 17 min on 16 vCPUs (Intel Xeon).", "r²SCAN single point with electric field gradients on a coarser k-mesh as a check (22 atoms, 256 k-points, spin-polarised): 3.4 min on 16 vCPUs (Intel Xeon).", "r²SCAN single point (22 atoms, 384 k-points, spin-polarised): 16 min on 32 vCPUs (Intel Xeon).", "Together these used 14 vCPU-hours."]}}